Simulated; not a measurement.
{"formula": "Ag2MgGeS4", "space_group": "I-4", "property": "point defect", "of": {"defect": "Sb on Ge's site"}, "method": {"name": "HSE06 supercell at one k-point, with the atoms held where r²SCAN left them after a search in PBEsol, and corrected for its size", "program": "VASP 6.6.1, with our DFT code for the band gap and the permittivities, and pydefect 0.10.1 for the correction", "known_error": "Twenty donors' levels were 0.13 eV from measured ones on average, but the eight deeper than 0.1 eV were 0.3 off and the worst 1.2."}, "notes": ["Charges from +1 to −1 were calculated, in a supercell of 48 atoms whose images lie 10.6 Å apart. There, at one mean-value k-point, away from Γ, VASP relaxed ten defect structures with PBEsol, and then, with r²SCAN, the best at each charge that the defect held. A relaxation stops, often at its first step in the second functional, once it is predicted to gain under 4 meV more in the first or 8 meV in the second, and that gain is counted. One that runs out of steps may have up to 50 meV left. The size correction (after Kumagai and Oba) uses a static permittivity of 7.9 to 8.3 by axis.", "Only the nearest neighbours are listed, so longer bonds may be left out.", "The remaining notes are on the crystal's structure and ground state.", "r²SCAN puts Cu's and Ag's filled d levels too high, so such a compound's gap is typically 0.6 to 1.1 eV too narrow, and can close."], "caution": "Some of these results are doubtful; see the notes after them.", "structure": {"cell": {"a": 5.754, "c": 10.812}, "sites": [["Ag", "2a", 0, 0, 0], ["Ag", "2c", 0, 0.5, 0.25], ["Mg", "2b", 0, 0, 0.5], ["Ge", "2d", 0, 0.5, 0.75], ["S", "8g", 0.217, 0.2689, 0.6314]], "relaxed_in": "r²SCAN", "starting_structure": "a calculated one, made by putting other elements into a structure from the Materials Project or the Crystallography Open Database and relaxing it with the learned potential PET-OMat"}, "values": {"host_band_gap_eV": 2.43, "stable_charges": [1, 0, -1], "transition_levels": [{"charges": "+1/0", "above_valence_band_eV": 1.51, "below_conduction_band_eV": 0.92}, {"charges": "0/-1", "above_valence_band_eV": 1.91, "below_conduction_band_eV": 0.51}]}, "ground_state": {"method": "r²SCAN", "program": "our DFT code", "energy_above_hull_meV_per_atom": 3, "magnetic_order": "none"}, "notes_on_the_results": {"notes": ["VASP then ran HSE06 on three of the defect's structures and on the perfect cell, with the atoms held. Those are the states that were stable in r²SCAN or might become so, and the hybrid hasn't tested any other charge. The valence-band top is the perfect cell's highest level, moved by r²SCAN's step from its k-point to the true top, and the gap of 2.4 eV is HSE06's by our DFT code.", "As the Fermi level rises through the gap, the defect's charge goes from +1 to 0, then −1. (+1/0) lies 1.51 eV above the valence-band top and 0.92 eV below the conduction-band bottom. (0/−1) lies 1.91 eV above the valence-band top and 0.51 eV below the conduction-band bottom.", "Counting from the valence-band top, the study from r²SCAN's energies, in the same gap, has (+1/0) at 1.35 eV; (0/−1) at 1.79 eV.", "At a charge of +1, it has 4 S at 2.38 Å, where Ge had 4 S at 2.23 Å. At a charge of 0, with one unpaired electron and 88% of the atoms' spin on four S and one Sb, it has 4 S at 2.48 Å, where Ge had 4 S at 2.23 Å. At a charge of −1, it has 4 S at 2.54 to 2.66 Å, where Ge had 4 S at 2.23 Å, and lies 0.5 Å off the site.", "HSE06 often makes so wide a gap too narrow, by a few tenths of an eV or, in the widest, by over 2 eV, so levels may lie further from one edge or both than is given, and one just inside the true gap may be missed."]}, "run_times": {"this_property": ["Our DFT code, r²SCAN single point (8 atoms, 4×4×4 k-mesh): 7 s on 4 vCPUs (AMD EPYC).", "Our DFT code, HSE06 single point with band energies (8 atoms, 4×4×4 k-mesh, bands at 1 k-point): 36 s on 16 vCPUs (AMD EPYC).", "Our DFT code, r²SCAN single point with band energies (8 atoms, 5×5×5 k-mesh, bands at 4 k-points): 7 s on 4 vCPUs (AMD EPYC).", "Our DFT code, r²SCAN DFPT Γ-point phonons, permittivity and Born charges with their ground state (8 atoms, 75 k-points, further k-points of its own for the field's response): 33 s on 16 vCPUs (AMD EPYC).", "pydefect, finite-size charge corrections, 11 runs: 2 s each on 4 vCPUs, summing to 22 s.", "Its runs, timed or not, include those on the perfect crystal, and the semilocal search for the defect's structures."]}}